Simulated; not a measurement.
{"formula": "NaSrCrF6", "space_group": "P2_1/c", "property": "band gap and magnetic moments under pressure", "method": {"name": "r²SCAN+U (U = 1 eV on Cr), from cells of slightly less and more volume with the shape and atoms relaxed, at 0 K", "program": "dft", "known_error": "In our tests of r²SCAN on nine mostly stiff crystals without moments, the gap's dE/d ln V was on average 1.0 eV from the measured one and its dE/dP 7 meV per GPa, though a soft crystal's error per GPa can be many times that, and those tests say nothing of a magnet's slopes."}, "notes": ["The remaining notes are on the crystal's structure and ground state.", "In our tests on five chlorides and bromides, the gap in r²SCAN with a U was up to 1.5 eV too narrow. We have tested no fluoride, whose gap may be several eV too narrow.", "r²SCAN+U can choose the wrong magnetic order, or give one to a crystal that really has none."], "caution": "The crystal's structure or ground state is in some doubt; see the notes after the results.", "values": {"gap_slope_with_pressure_meV_per_GPa": null, "gap_slope_with_log_volume_eV": null, "least_direct_gap_slope_with_log_volume_eV": null, "log_moment_slope_with_log_volume": null, "hydrostatic_bulk_modulus_GPa": null}, "structure": {"cell": {"a": 5.566, "b": 9.248, "c": 9.6, "beta": 93.34}, "sites": [["Na", "4e", 0.2232, 0.0458, 0.3956], ["Sr", "4e", 0.2648, 0.6728, 0.5106], ["Cr", "4e", 0.2679, 0.0801, 0.7353], ["F", "4e", 0.0326, 0.0225, 0.8621], ["F", "4e", 0.0232, 0.1802, 0.6283], ["F", "4e", 0.1832, 0.5879, 0.124], ["F", "4e", 0.3554, 0.2384, 0.8516], ["F", "4e", 0.4976, 0.6297, 0.8939], ["F", "4e", 0.4946, 0.0257, 0.1517]], "relaxed_in": "r²SCAN+U (U = 1 eV on Cr)", "starting_structure": "a measured one from the Crystallography Open Database"}, "ground_state": {"method": "r²SCAN+U", "program": "dft", "energy_above_hull_meV_per_atom": 0, "band_gap_eV": 4.16, "magnetic_order": "ferromagnetic", "kind_of_order_is_decided_in_this_method": false}, "notes_on_the_results": {"notes": ["Under pressure the structure rearranges, with atoms moving by up to 0.13 Å, so the numbers that follow may be far off, and don't count as results. With 2% less and more volume (steps of 0.02 in ln V), and the shape and atoms relaxed, in the same magnetic order, the pressure changes by +0.89 and −1.09 GPa, which is a bulk modulus of 49.5 GPa. Each 1% of volume changes a by 0.37%, b by 0.12% and c by 0.53%, and the angles too. The r²SCAN+U gap changes by +28 meV when squeezed and by −27 meV when stretched, so dE/d ln V is −1.38 eV and dE/dP is 27.8 meV per GPa. The least direct gap changes by +34 meV when squeezed and by −32 meV when stretched, so its dE/d ln V is −1.64 eV and its dE/dP is 33.2 meV per GPa. The integral of the spin density's size, which is 0.35 μB per atom, changes by −0.05% when squeezed and by +0.06% when stretched, so d ln m/d ln V is 0.03. The net moment doesn't change.", "The remaining notes are on the crystal's structure and ground state.", "The magnetic order is undecided, since the lowest states are too close to rank with confidence.", "The gap depends on the order: in r²SCAN+U and on the same k-points, another state, with opposed spins and no net moment, has a gap that is 0.08 eV wider."]}, "run_times": {"this_property": ["r²SCAN+U relaxation in a fixed cell, 9 runs (36 atoms, 90 k-points, spin-polarised): from 57 s (4 steps) to 2.1 min (5 steps) on 16 vCPUs, summing to 12 min.", "r²SCAN+U single point with band energies, 3 runs (36 atoms, 90 k-points, spin-polarised): from 34 s (bands at 30 k-points) to 51 s (bands at 58 k-points) on 16 vCPUs (AMD EPYC), summing to 2.1 min.", "Together these used 3.8 vCPU-hours."]}}